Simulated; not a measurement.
{"formula": "AcCoIO6", "space_group": "P312", "property": "magnetic ground state among collinear orders", "method": {"name": "r²SCAN", "program": "dft", "known_error": "On insulators without a U in our tests, it told rightly whether a magnet has a net moment or is an antiferromagnet in 124 of 135, missed measured ordered moments by 0.4 μB on average, and gave an order to 9 of 22 that really have none."}, "notes": ["The moments are spins alone, and a site's is that within a sphere whose radius is about 0.4 of its atom's shortest bond.", "The values with spin–orbit coupling rest on a further run, with no atom moved and the spins started along c. All the others leave it out."], "caution": "Some of these results are doubtful; see the notes after them.", "structure": {"cell": {"a": 5.275, "c": 5.319}, "sites": [["Co", "1a", 0, 0, 0], ["Ac", "1d", "1/3", "2/3", 0.5], ["I", "1e", "2/3", "1/3", 0], ["O", "6l", 0.3599, 0.0553, 0.7958]], "relaxed_in": "r²SCAN", "starting_structure": "a calculated one from the Alexandria database"}, "values": {"magnetic_order": "antiferromagnetic", "kind_of_order_is_decided_in_this_method": true, "net_moment_μB_per_formula_unit": 0.0, "site_moments_μB": {"Co": [2.57, -2.57], "O": [0.04, -0.04]}, "with_spin_orbit": {"sizes_of_spin_moments_μB": {"Co": 2.57}}, "without_it_on_the_same_k_points": {"sizes_of_spin_moments_μB": {"Co": 2.57}}, "list_of_orders_from_another_structure_or_filling": [{"order": "spins opposed in 2/3 of the Co–Co pairs at 5.26 Å and all at 5.33 Å", "energy_meV_per_magnetic_atom": -308}, {"order": "the ground state's order (spins opposed in 2/3 of the Co–Co pairs at 5.26 Å and half at 5.33 Å)", "energy_meV_per_magnetic_atom": -308}, {"order": "spins opposed in 2/3 of the Co–Co pairs at 5.26 Å and none at 5.33 Å", "energy_meV_per_magnetic_atom": -308}, {"order": "parallel spins", "energy_meV_per_magnetic_atom": 0}]}, "ground_state": {"method": "r²SCAN", "program": "dft", "energy_above_hull_meV_per_atom": 22}, "notes_on_the_results": {"notes": ["By their coarse meshes of k-points, the list's energies can be several meV off.", "Spins are opposed in 2/3 of the Co–Co pairs at 5.28 Å and in half at 5.32 Å.", "This is the lowest state found from ten collinear starts. The list's distances and energies, per Co, are from rougher runs with fewer k-points, on the structure to which parallel spins first relaxed. With the two compared states relaxed and with the full k-points, this state lies 2.7 meV per Co below parallel spins. The list leaves out further states, from +0.5 up. In the list, the state at 0 is a metal.", "Parallel spins gain 335 meV per Co on leaving the crystal's symmetry, under which the electrons share a degenerate level's orbitals equally. That comes from filling some of those orbitals rather than others, together with the distortion, and mostly from the filling if the atoms hardly move. The comparison of the orders allows for it.", "In its magnetic order, a distortion strains the crystal by up to 0.4% and shifts atoms by up to 0.02 Å, which is averaged out in the structure that is given. Before that averaging, Co has 6 O (2 at 2.06, 2 at 2.08 and 2 at 2.09 Å).", "The list is from before parallel spins gained 335 meV per Co, so its differences hold much of that gain, and aren't couplings of the spins.", "Without a U, the gap in r²SCAN of a compound with moments on an open d shell can be several times too narrow."]}}